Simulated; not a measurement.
{"formula": "YMgCuGa", "space_group": "F-43m", "property": "relaxed structure and formation energy", "method": {"name": "r²SCAN", "program": "dft", "known_error": "On alloys and other crystals with few anions or none in our tests, it missed measured formation enthalpies by 0.05 eV per atom and volumes by 1.5% on average. Its competing phases and elements may have used any of our builds. Put on one zero, their energies agreed within 0.13 meV per atom in nine of ten, but about one magnetic run in fifty ended in another state."}, "notes": ["A learned potential took the relaxation's first steps, and DFT finished it. No distortion of lower symmetry was looked for, except any that an order of spins or orbitals brings, so the crystal may be unstable against one.", "The hull is built from a list of measured and predicted phases of these elements, in the same method. Most of those were relaxed by a learned potential and then loosely by DFT, which in a few left the potential's cell as it was.", "In our tests the cohesive energies of 22 transition metals missed by 0.4 eV per atom on average, and a compound carries its elements' errors in proportion.", "The states at the Fermi level are averaged over about 0.1 eV.", "The formation energy is relative to hcp Y (ferromagnetic in r²SCAN, unlike the real metal; the moments lower that metal by about 40 meV per Y atom), hcp Mg, fcc Cu and α-Ga.", "Our list of phases has no other structure of this formula, so none was compared."], "structure": {"cell": {"a": 6.726}, "sites": [["Y", "4a", 0, 0, 0], ["Mg", "4b", 0.5, 0.5, 0.5], ["Cu", "4c", 0.25, 0.25, 0.25], ["Ga", "4d", 0.75, 0.75, 0.75]], "relaxed_in": "r²SCAN", "before_relaxation": {"source": "a calculated one from the Alexandria database", "space_group": "F-43m", "cell": {"a": 6.769}, "sites": [["Y", "4a", 0, 0, 0], ["Mg", "4b", 0.5, 0.5, 0.5], ["Cu", "4c", 0.25, 0.25, 0.25], ["Ga", "4d", 0.75, 0.75, 0.75]]}}, "values": {"formation_energy_eV_per_atom": -0.38, "energy_above_hull_meV_per_atom": 87, "cohesive_energy_eV_per_atom": 3.52, "band_gap_eV": 0.0, "states_at_fermi_level_per_eV_per_atom": 0.31, "unenhanced_sommerfeld_coefficient_mJ_per_K2_per_mol_of_atoms": 0.74, "density_g_per_cm3": 5.38, "volume_Å3_per_atom": 19.02, "magnetic_order": "none", "dimensions_of_bonding": 3, "is_polar": false, "nearest_neighbours_Å": {"Mg–Cu": 2.91, "Y–Cu": 2.91, "Y–Ga": 2.91}, "neighbours": {"Y": "4 Cu at 2.91 Å, 4 Ga at 2.91 Å and 6 Mg at 3.36 Å", "Mg": "4 Cu at 2.91 Å, 4 Ga at 2.91 Å and 6 Y at 3.36 Å", "Cu": "4 Mg at 2.91 Å, 4 Y at 2.91 Å and 6 Ga at 3.36 Å", "Ga": "4 Y at 2.91 Å, 4 Mg at 2.91 Å and 6 Cu at 3.36 Å"}, "lowest_mixture_of_other_formulas": [{"formula": "YMgGa", "space_group": "P-62m", "share_of_atoms": 0.5, "formation_energy_eV_per_atom": -0.58, "structure_is_from": "the Materials Project"}, {"formula": "MgCu2", "space_group": "Fd-3m", "share_of_atoms": 0.25, "formation_energy_eV_per_atom": -0.126, "structure_is_from": "the Materials Project"}, {"formula": "YCuGa", "space_group": "Pnma", "share_of_atoms": 0.25, "formation_energy_eV_per_atom": -0.58, "structure_is_from": "Alexandria"}], "energy_above_that_mixture_meV_per_atom": 87}, "notes_on_the_results": {"notes": ["No lower state came from starting with parallel spins."]}, "run_times": {"relaxation_and_ground_state": ["The learned potential PET-MAD, first guess at the structure, which DFT may not use (4 atoms): 11 s on 4 vCPUs (AMD EPYC).", "r²SCAN single point, 4 runs (4 atoms): from 5 s (432 k-points, light settings) to 7 s (432 k-points, spin-polarised, light settings) on 4 vCPUs (AMD EPYC), summing to 24 s.", "r²SCAN relaxation, 2 runs (4 atoms, 4 steps): 8 s (8×8×8 k-mesh) and 12 s (14×14×14 k-mesh) on 4 vCPUs (AMD EPYC).", "r²SCAN single point with band energies (4 atoms, 8×8×8 k-mesh, bands at 108 k-points): 7 s on 4 vCPUs (AMD EPYC).", "Together these used 4.1 vCPU-minutes."]}}